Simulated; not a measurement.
{"material": "amorphous TiO₂ on InGaAs₂", "family": "amorphous insulators on silicon, germanium and other cubic channels", "design": {"channel": "InGaAs2", "host": "Ti", "guest": null, "share": 0.5, "nitrogen": 0}, "what": "band alignment of amorphous TiO₂ and InGaAs₂(001), as the mean of 10 stacks", "method": "A stack is periodic, with two abrupt interfaces on InGaAs₂(001), and has no native oxide, interlayer or hydrogen. No fixed charge is added. Both of the channel's faces end in Ga and In. The insulator has just enough extra anions to take the electrons of the faces' cut bonds. The channel is an unstrained, ordered cell of eight atoms, and not a random alloy. The insulator was melted and quenched between the faces by the learned potential PET-MAD, with every mass set to 25 u, under restraints that keep the channel whole, its back bonds free of anions, the anions apart and the film unpolarised. Then r²SCAN relaxed it for up to about eight steps at one k-point, with the channel's inner planes held, and lined up the two sides by the potentials at their atoms. The insulator's edges are medians over 6 cells of the glass alone, which PET-MAD quenched and r²SCAN relaxed. They are from PBE0 with 1/ε∞ of exact exchange, in one snapshot of PET-MAD's zero-point and 300 K vibrations. The channel's edges are HSE06's at r²SCAN's lattice, with the valence edge raised as spin–orbit coupling raises r²SCAN's. The code is our DFT code, but for the channel's lattice and spin–orbit shift and the glass's ε∞, which are VASP's. VASP is version 6.6.1, in our patched build r9 for the channel, and our patched build r10 for the permittivity. Stacks and cells of the glass are tested by their structures, with limits of our own, and those that fail are left out of the means. A stack fails if no chain of bonds leads through its insulator, if it holds a molecule of N₂, or if it partly crystallised. A cell of the glass fails for either of the last two reasons, and also counts as partly crystallised if neighbouring cations' bond-order vectors q₆ overlap by over 0.5 on average. One with a bond between two anions is also run in r²SCAN on 2×2×2 k-points, and fails unless it has a gap of at least 0.5 eV there. Any that fail several tests are counted under only one. The method's own check against measurements was made without these tests. In 4 of the 6 cells of the glass that count, the conduction edge passes over a different number of empty levels in the snapshot than at rest, so its shift with the vibrations is partly a change of level. PET-MAD gives forces in two ways, as the gradient of its energy and by a quicker direct prediction, which needn't agree with it. The glass alone was quenched with the gradient. The stacks, and the glasses in the method's own check against measurements, were quenched with the direct forces. On average, the middles of the stacks' films are 94% as dense as the glass. The optical permittivity is from r²SCAN in VASP.", "check_against_measurements": {"summary": "This method failed its check, against internal photoemission from one group on 12 channels and photoemission from seven groups on silicon. Between channels, a change in the insulator's conduction edge over the channel's valence edge was 0.68 eV off (root mean square), where 0.5 was allowed and predicting no change gives 0.70. A change of insulator was 0.69 eV off for electrons, against 0.64, and 0.87 for holes, against 0.92. Without silica, both were about twice as far off as predicting no change. Against internal photoemission, the conduction edges of insulators other than silica lay 0.5 eV too low on silicon, on average, and 0.5 eV too high on germanium. Barriers for holes were 0.7 eV too high on average, and Al₂O₃'s and HfO₂'s on silicon 0.9 to 2.3 eV too high. Nine of the alloy channels weren't compared, SiGe among them. The channel's gap, which the barrier for electrons subtracts, is unchecked, as are the density, the permittivity and the bonds.", "properties": {}}, "caveats": ["The potential feels no long-range field, and it sets where the ions near the interface end up, and so the interface's dipole. Melting eight pairs again in r²SCAN moved their mean barriers by up to 0.7 eV, and the standard errors leave that out.", "A stack has a gap if r²SCAN gives it over 0.3 eV at its one k-point. The others are averaged in, and the mean is unsound if they are the majority.", "By our own rule, a cell is partly crystallised if its cations' strongest Bragg peak is over half a perfect crystal's. Glassy ones have 0.15 to 0.4 of it, and some lie between.", "The hybrid's gaps of these glasses can miss those of real films by about 2 eV either way. Silica's is 9.9 eV against a measured 8.9 (Afanas'ev and Stesmans, 2000)."], "percent_of_stacks_with_a_gap": 100.0, "channel_gap_ev": 0.52, "values": {"electron_barrier_ev": 1.447, "hole_barrier_ev": 2.849, "insulator_gap_ev": 4.816, "density_g_cm3": 3.211, "optical_permittivity": 4.547}, "standard_errors_of_sampling": {"electron_barrier_ev": 0.052, "hole_barrier_ev": 0.07, "insulator_gap_ev": 0.05, "density_g_cm3": 0.07, "optical_permittivity": 0.113}, "standard_deviation_between_stacks_ev": 0.14, "with_the_glass_edges_from": {"r2scan": {"electron_barrier_ev": 0.701, "hole_barrier_ev": 2.096}, "hse06": {"electron_barrier_ev": 1.245, "hole_barrier_ev": 2.735}, "dielectric_dependent_pbe0_at_rest": {"electron_barrier_ev": 1.498, "hole_barrier_ev": 2.969}}, "tests_of_the_structures": {"stacks": {"calculated": 10, "passed": 10}, "cells_of_the_glass": {"calculated": 6, "passed": 6}}, "definitions": "The barrier for holes is the channel's valence edge less the insulator's, and that for electrons is the insulator's conduction edge less the channel's. By our own rule, the glass's valence edge passes over one filled level for every 20 anions, which in oxides usually puts it 0.2 to 0.7 eV under the highest, and with nitrogen can put it further. Its conduction edge passes over up to as many empty levels that are spread over fewer than ten atoms.", "run_times": ["r²SCAN and HSE06 on the channel's crystal in our DFT code (8 atoms): 279 s on 16 vCPUs (AMD EPYC).", "melt and quench of the insulator on the channel with PET-MAD, 10 runs (244 atoms): 633 to 1,778 s each on 16 vCPUs (AMD EPYC, Intel Xeon).", "r²SCAN relaxation of the stack in our DFT code, 10 runs (244 atoms): 227 to 1,178 s each on 16 vCPUs (AMD EPYC, Intel Xeon).", "melt, quench and vibrations of the glass with PET-MAD, on its energy's gradient, 6 runs (105 atoms): 2,261 to 3,244 s each on 4 vCPUs (Intel Xeon).", "r²SCAN relaxation of the glass in our DFT code, 6 runs (105 atoms): 160 to 539 s each on 16 vCPUs (AMD EPYC).", "levels of the glass in our DFT code, once with HSE06 and twice with dielectric-dependent PBE0, 6 runs (105 atoms): 272 to 1,364 s each on 16 vCPUs (AMD EPYC, Intel Xeon)."]}